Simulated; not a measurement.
{"formula": "Mn2Nb2O7", "space_group": "C2/m", "property": "band gap and magnetic moments under pressure", "method": {"name": "r²SCAN+U (U = 1.7 eV on Mn), from cells of slightly less and more volume with the shape and atoms relaxed, at 0 K", "program": "dft", "known_error": "In our tests of r²SCAN on nine mostly stiff crystals without moments, the gap's dE/d ln V was on average 1.0 eV from the measured one and its dE/dP 7 meV per GPa, though a soft crystal's error per GPa can be many times that, and those tests say nothing of a magnet's slopes."}, "notes": ["The remaining notes are on the crystal's structure and ground state.", "In our tests on oxides of divalent Mn or Ni, the gap in r²SCAN with a U was mostly too narrow, by up to 1.8 eV.", "r²SCAN+U can choose the wrong magnetic order, or give one to a crystal that really has none."], "structure": {"cell": {"a": 6.684, "b": 8.946, "c": 5.345, "beta": 101.48}, "sites": [["Mn", "4g", 0, 0.3112, 0], ["Nb", "4i", 0.2536, 0, 0.3937], ["O", "2c", 0, 0, 0.5], ["O", "4i", 0.4368, 0, 0.7204], ["O", "8j", 0.2272, 0.1722, 0.2035]], "relaxed_in": "r²SCAN+U (U = 1.7 eV on Mn)", "starting_structure": "a calculated one from the Alexandria database"}, "values": {"gap_slope_with_pressure_meV_per_GPa": -51.1, "gap_slope_with_log_volume_eV": 4.79, "least_direct_gap_slope_with_log_volume_eV": 3.93, "log_moment_slope_with_log_volume": 0.05, "hydrostatic_bulk_modulus_GPa": 93.7}, "ground_state": {"method": "r²SCAN+U", "program": "dft", "energy_above_hull_meV_per_atom": 46, "band_gap_eV": 2.64, "magnetic_order": "antiferromagnetic"}, "notes_on_the_results": {"notes": ["With 2% less and more volume (steps of 0.02 in ln V), and the shape and atoms relaxed, in the same magnetic order, the pressure changes by +1.85 and −1.90 GPa, which is a bulk modulus of 93.7 GPa. Each 1% of volume changes a by 0.00%, b by 0.81% and c by 0.25%, and the angles too.", "The r²SCAN+U gap changes by −91 meV when squeezed and by +100 meV when stretched, so dE/d ln V is 4.79 eV and dE/dP is −51.1 meV per GPa.", "The least direct gap changes by −75 meV when squeezed and by +83 meV when stretched, so its dE/d ln V is 3.93 eV and its dE/dP is −42.0 meV per GPa.", "The integral of the spin density's size, which is 0.90 μB per atom, changes by −0.11% when squeezed and by +0.11% when stretched, so d ln m/d ln V is 0.05."]}, "run_times": {"this_property": ["r²SCAN+U relaxation in a fixed cell, 9 runs (22 atoms, 147 k-points, spin-polarised): from 32 s (4 steps) to 73 s (5 steps) on 16 vCPUs (AMD EPYC), summing to 7.7 min.", "r²SCAN+U single point with band energies, 3 runs (22 atoms, 147 k-points, spin-polarised): from 15 s (bands at 56 k-points) to 21 s (bands at 63 k-points) on 16 vCPUs (AMD EPYC), summing to 54 s.", "Together these used 2.3 vCPU-hours."]}}